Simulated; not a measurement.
{"material": "amorphous Si₉₁H₉ at 2.272 g/cm³", "family": "covalent amorphous films", "design": {"base": "Si", "second": "H", "second_percent": 9, "third": null, "third_percent": 0, "fourth": null, "fourth_percent": 0, "packing": 99}, "nominal_atomic_percent": {"H": 9.0, "Si": 91.0}, "method": "One cell of this glass, which learned potentials quenched from the melt and DFT then relaxed. One cell's values scatter about the glass's. Springs hindered gas molecules from forming while it was hot, and where there is Si they also hinder any O from bonding to C or H. The density is an input. So fast a quench leaves far more dangling bonds than a real film has, and the composition may really crystallise or unmix. VASP then calculated the cells in r²SCAN+rVV10 at one k-point, without spin. A cell counts as relaxed if no force is over 0.15 eV/Å. A learned potential proposes how the ions follow a strain or a field, and directions in which it slides are pinned. That can leave one cell's modulus a fifth too high. The moduli are Voigt's averages, an upper bound. Neighbours are counted within 0.4 Å of the sum of their covalent radii but not across four-membered rings, and their means are over the atoms other than hydrogen. The mean bond length averages each kind of bond's median, and leaves out bonds to hydrogen. The formation energy is from the elements' crystals and molecules, whose runs had their own cutoff and k-meshes, with no correction. The electrons' responses are plain r²SCAN's. The spectrum is of independent electrons on a finer mesh, with the empty bands raised by HSE06's shift. The index is at 633 nm, from ε∞ in a finite field, with that spectrum's dispersion. A defect's absorption can pull a cell's index below √ε∞.", "check_against_measurements": {"summary": "Against measurements on deposited films, at their measured densities, this method's mean error, and its root-mean-square error in a change, were: Young's modulus 15% high and 31% (9 cases, and 4 with no value); index 31% high and 76% (10 cases, and 7 with no value); dielectric constant κ 4% low and 23% (13 cases, and 1 with no value). Over amorphous materials of all sorts, they were 1% high and 2% for 50 bond lengths, and 1% high and 13% for 53 coordination numbers. The index did no better than predicting no change. No formation energy or thermal conductivity was compared.", "properties": {"Young's modulus": {"bar": "missed, with an error in a change of 31%, against a bar of 22% and 143% for predicting no change", "least_change_taken_as_resolved": "37%"}, "dielectric constant κ": {"bar": "missed, with an error in a change of 23%, against a bar of 15% and 40% for predicting no change", "least_change_taken_as_resolved": "27%"}, "mean bond length": {"bar": "missed, with an error in a change of 2.7% among films, against a bar of 2% and 22% for predicting no change", "least_change_taken_as_resolved": "4%"}, "mean coordination number": {"bar": "missed, with an error in a change of 13% (15% among films), against a bar of 10% and 69% for predicting no change", "least_change_taken_as_resolved": "17%"}}, "failed": {"refractive index": "an error in a change of 76%, against a bar of 3.5% and 18% for predicting no change"}}, "atoms_in_the_cell": {"H": 10, "Si": 100}, "density_g_per_cm3": 2.272, "youngs_modulus_gpa": 116.692, "mean_coordination": 3.98, "mean_bond_length_angstrom": 2.352, "formation_energy_ev_per_atom": 0.235, "pressure_gpa": 0.674, "static_dielectric_constant": 14.934, "refractive_index": 4.218, "bulk_modulus_gpa": 73.547, "shear_modulus_gpa": 47.222, "electronic_dielectric_constant": 13.843, "hse06_gap_between_levels_at_gamma_ev": 0.943, "failures": [], "structure_from_the_learned_potential": {"cubic_cell_side_angstrom": 12.724, "positions_angstrom": {"H": [[6.886, 0.027, 11.622], [8.029, 1.975, 11.303], [8.121, 1.185, 4.988], [1.44, 9.106, 10.512], [8.416, 12.048, 1.114], [12.292, 0.553, 1.531], [7.385, 10.309, 3.249], [8.87, 9.73, 0.661], [7.127, 1.422, 2.985], [5.426, 11.716, 0.866]], "Si": [[4.436, 3.189, 1.704], [6.594, 9.805, 7.38], [10.187, 5.205, 7.324], [8.419, 12.301, 9.221], [0.954, 6.119, 7.137], [12.118, 4.692, 6.123], [6.262, 11.621, 8.78], [4.852, 7.075, 6.308], [6.353, 7.486, 4.445], [8.275, 9.035, 10.539], [2.018, 0.949, 3.586], [8.343, 1.737, 9.863], [11.446, 4.951, 3.866], [5.991, 1.276, 3.942], [6.203, 6.367, 8.051], [6.419, 2.388, 8.662], [2.247, 9.641, 7.409], [3.279, 1.543, 7.489], [4.411, 9.326, 6.503], [1.471, 7.979, 4.004], [11.987, 8.804, 12.686], [0.932, 3.235, 9.734], [3.941, 0.399, 11.286], [2.612, 10.51, 1.136], [6.672, 6.611, 1.012], [8.146, 4.951, 2.014], [12.451, 1.767, 8.381], [10.212, 4.513, 9.528], [8.655, 5.254, 11.149], [9.644, 12.379, 0.331], [9.587, 4.171, 0.278], [6.039, 12.213, 5.341], [9.555, 7.453, 6.911], [9.616, 7.405, 11.477], [6.3, 5.526, 11.68], [10.633, 2.225, 9.759], [6.135, 9.495, 3.232], [2.592, 4.182, 2.811], [2.128, 2.091, 5.577], [0.779, 8.214, 6.228], [5.247, 6.267, 2.84], [6.124, 4.155, 2.945], [10.051, 10.126, 4.659], [2.382, 10.12, 3.444], [11.754, 8.316, 10.412], [11.549, 10.653, 9.906], [8.651, 7.164, 4.724], [2.175, 12.021, 10.302], [4.935, 6.561, 10.019], [6.591, 4.141, 7.116], [4.395, 8.733, 10.681], [11.886, 4.91, 0.006], [4.112, 1.058, 2.595], [8.702, 3.864, 6.174], [0.026, 6.865, 0.914], [5.6, 3.342, 5.063], [4.797, 3.789, 12.187], [9.259, 1.59, 5.864], [5.853, 11.853, 11.026], [8.055, 10.975, 5.859], [0.104, 12.079, 11.308], [4.496, 10.528, 4.517], [12.141, 7.097, 3.13], [11.18, 1.44, 4.598], [6.298, 9.685, 11.61], [0.975, 11.502, 6.771], [2.668, 4.777, 12.151], [3.176, 5.386, 6.752], [2.528, 9.769, 9.735], [0.832, 3.206, 12.595], [7.822, 8.094, 8.368], [0.986, 11.71, 4.399], [1.004, 2.565, 2.193], [11.48, 2.805, 2.718], [9.493, 12.333, 7.174], [1.557, 0.324, 8.361], [0.659, 6.728, 9.433], [9.808, 8.579, 0.837], [9.14, 5.02, 4.136], [2.751, 5.701, 10.038], [11.227, 9.053, 6.434], [10.309, 1.968, 0.668], [9.479, 11.091, 10.87], [11.497, 11.065, 7.586], [11.559, 11.97, 1.658], [2.909, 6.46, 2.896], [3.63, 8.596, 0.17], [2.336, 6.732, 0.69], [4.07, 12.347, 0.807], [11.946, 1.622, 11.685], [12.273, 5.003, 10.418], [11.425, 11.902, 3.958], [3.063, 3.661, 8.73], [3.336, 3.909, 4.987], [5.847, 8.782, 1.009], [10.065, 8.296, 3.178], [4.598, 2.502, 10.251], [5.46, 0.578, 7.412], [0.388, 10.752, 0.472], [12.627, 2.431, 6.176]]}}, "structure_relaxed_by_dft": {"cubic_cell_side_angstrom": 12.724, "positions_angstrom": {"H": [[6.87, 0.074, 11.629], [7.979, 1.949, 11.331], [8.107, 1.172, 5.015], [1.47, 9.081, 10.496], [8.371, 11.993, 1.128], [12.266, 0.559, 1.515], [7.384, 10.401, 3.184], [8.829, 9.687, 0.659], [7.137, 1.443, 2.986], [5.464, 11.703, 0.864]], "Si": [[4.431, 3.2, 1.724], [6.593, 9.77, 7.381], [10.218, 5.204, 7.318], [8.379, 12.298, 9.21], [0.997, 6.114, 7.139], [12.159, 4.696, 6.126], [6.219, 11.586, 8.777], [4.878, 7.066, 6.282], [6.35, 7.532, 4.416], [8.29, 9.051, 10.564], [2.015, 0.933, 3.556], [8.307, 1.732, 9.885], [11.454, 4.963, 3.883], [5.999, 1.275, 3.949], [6.213, 6.357, 8.041], [6.419, 2.378, 8.653], [2.255, 9.652, 7.401], [3.249, 1.519, 7.486], [4.412, 9.306, 6.485], [1.498, 7.991, 3.994], [11.981, 8.8, 12.678], [0.976, 3.18, 9.838], [3.937, 0.415, 11.284], [2.623, 10.526, 1.101], [6.67, 6.631, 1.017], [8.145, 4.966, 2.026], [12.436, 1.799, 8.404], [10.223, 4.513, 9.52], [8.653, 5.259, 11.129], [9.598, 12.361, 0.356], [9.571, 4.168, 0.275], [6.045, 12.213, 5.35], [9.572, 7.45, 6.913], [9.627, 7.404, 11.475], [6.308, 5.549, 11.681], [10.586, 2.22, 9.748], [6.156, 9.544, 3.203], [2.577, 4.181, 2.803], [2.135, 2.07, 5.555], [0.81, 8.205, 6.225], [5.242, 6.272, 2.825], [6.123, 4.173, 2.975], [10.059, 10.122, 4.666], [2.377, 10.139, 3.42], [11.738, 8.304, 10.4], [11.551, 10.65, 9.9], [8.639, 7.166, 4.72], [2.176, 12.023, 10.312], [4.93, 6.565, 10.012], [6.596, 4.139, 7.122], [4.427, 8.758, 10.657], [11.877, 4.89, 0.023], [4.123, 1.049, 2.594], [8.717, 3.858, 6.186], [0.021, 6.853, 0.912], [5.6, 3.332, 5.075], [4.832, 3.797, 12.208], [9.25, 1.584, 5.885], [5.856, 11.878, 11.024], [8.049, 10.951, 5.885], [0.1, 12.072, 11.304], [4.494, 10.534, 4.513], [12.155, 7.111, 3.135], [11.166, 1.449, 4.611], [6.311, 9.721, 11.615], [0.974, 11.507, 6.755], [2.691, 4.784, 12.183], [3.234, 5.363, 6.759], [2.547, 9.78, 9.723], [0.845, 3.202, 12.586], [7.841, 8.091, 8.389], [0.969, 11.715, 4.382], [0.995, 2.55, 2.178], [11.488, 2.819, 2.728], [9.493, 12.329, 7.186], [1.514, 0.321, 8.382], [0.649, 6.717, 9.445], [9.798, 8.555, 0.832], [9.141, 5.009, 4.148], [2.744, 5.706, 10.067], [11.252, 9.041, 6.434], [10.298, 1.965, 0.662], [9.481, 11.119, 10.869], [11.5, 11.063, 7.583], [11.542, 11.966, 1.655], [2.899, 6.454, 2.88], [3.632, 8.606, 0.136], [2.333, 6.764, 0.667], [4.11, 12.352, 0.793], [11.914, 1.596, 11.669], [12.272, 4.983, 10.433], [11.404, 11.919, 3.956], [3.061, 3.657, 8.748], [3.33, 3.897, 4.974], [5.866, 8.81, 0.988], [10.086, 8.291, 3.179], [4.6, 2.517, 10.256], [5.444, 0.566, 7.427], [0.381, 10.746, 0.48], [12.642, 2.425, 6.184]]}}, "run_times": ["melt and quenches on learned NEPs in LAMMPS, and an anneal on PET-MAD-S 1.6, 6 runs (108 to 110 atoms): 2,755 to 5,823 s each on 4 vCPUs (AMD EPYC, Intel Xeon).", "r²SCAN+rVV10 relaxation in VASP, 6 runs (108 to 110 atoms): 193 to 668 s each on 16 vCPUs (AMD EPYC, Intel Xeon).", "r²SCAN response to a field in VASP, 3 runs (108 to 110 atoms): 723 to 855 s each on 16 vCPUs (AMD EPYC, Intel Xeon).", "r²SCAN+rVV10 force constants in VASP, 3 runs (108 to 110 atoms): 276 to 1,002 s each on 16 vCPUs (AMD EPYC, Intel Xeon).", "r²SCAN+rVV10 elastic constants in VASP, 6 runs (108 to 110 atoms): 595 to 708 s each on 16 vCPUs (AMD EPYC).", "HSE06 levels in VASP, 4 runs (108 to 110 atoms): 63 to 109 s each on 16 vCPUs (AMD EPYC).", "r²SCAN optical spectrum in VASP, 4 runs (108 to 110 atoms): 214 to 519 s each on 16 vCPUs (AMD EPYC, Intel Xeon).", "r²SCAN response to a field in VASP, with no result: 49 s on 16 vCPUs (AMD EPYC)."]}